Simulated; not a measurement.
{"film": "amorphous In–Zn oxide (In:Zn = 2:1)", "defect": "one added H", "method": "Plane-wave PAW DFT in VASP 6.6.1, with the potentials In_d, Ga_d_GW, Zn, O and H, at 450 eV, in a periodic amorphous cell of about 72 metal atoms, made self-consistent at the one k-point (¼, ¼, ¼). Each run begins with a rough one in PBEsol, which in a charged cell gives a BRMIX warning, as it starts from neutral atoms. Every run is a single point at a structure that r²SCAN relaxed in our DFT code, in a cell that a learned potential had quenched. A defect's structure is a minimum from a search about one site. It needn't be the lowest there, nor its charge the stable one. The cell has one defect for about 100 O, and a uniform background cancels any charge. Its O are matched to the perfect film's by the least movement, which also names any vacant site, and a distance from the defect is from the nearest of that site and its H. r²SCAN and LAK are meta-GGAs, and HSE06 is a screened hybrid. A shift is a core electron's binding energy, as XPS sees it, less its element's mean in the perfect cell. An initial-state shift has no hole, and is that of the depth of r²SCAN's 1s level, for the metals too. A shift with the hole comes from the cost in total energy of taking an electron from one atom's O 1s, In 3d, Ga 2p or Zn 2p shell and out of the cell, while the valence electrons relax, without spin, and the atoms and the other core electrons are held. That cost less the 1s level's depth is set against its mean over eight O, or two atoms of that metal, drawn at random from the perfect cell, and the difference is added to the initial-state shift. A defect's cell is aligned with the perfect one on the levels of the half of the atoms that lie furthest from the defect. The atoms described are any hydroxyl's O, the nearest metal to any H on metal and, where electrons are trapped, the nearby metal or pair of metals whose spheres gain most s electrons in r²SCAN. Beside an H, those must also match the metals that hold the electrons in our DFT code. If that leaves no O or no metal, the most changed one is added, which is that within 4 Å whose 1s level the defect moves most, up or down. In, Ga and Zn count as bonded to O within 2.65, 2.35 and 2.5 Å, and to H within 2.45, 2.2 and 2.25, and H to O within 1.3.", "film's_making": "The film is modelled by 8 cubic, periodic and stoichiometric cells of 168 atoms, with no surface and no hydrogen of their own. A learned potential cooled each from a melt, at 30 K/ps from 1,900 to 700 K, at no pressure. Most compositions were cooled more slowly, but those like this one then tend to crystallise. r²SCAN relaxed the cells to zero pressure, though a cube keeps a shear stress of about 1 GPa, and aged them: it put a vacancy (neutral, and +2) or a proton at each O, or a hydride beside each metal atom, relaxed, undid that and relaxed again, and kept any form that was over 0.04 eV lower with no O–O or metal–metal bond. A wider search can still find lower ones. A sputtered or ALD film isn't made so, and its structure may differ.", "known_errors": "An initial-state shift can have the wrong sign beside a defect: in our first 450 or so defects, r²SCAN's hole added 0.4 to 1.0 eV at a hydroxyl, and took 0.3 to 1.0 eV from a metal with trapped electrons, 0.2 ± 0.1 from a hydride's metal and 0.1 ± 0.2 from an O beside a vacancy. Beside a charged defect that was alone, with no free carriers, the shifts would be roughly 0.2 eV higher for each positive charge and lower for each negative one, which can be 100% of them, and that isn't added. The few drawn atoms leave the zero of the shifts with a hole unsure by about 0.04 eV, or 8% of a shift of 0.5 eV. In five defects' cells, a cutoff of 600 eV or four k-points moved r²SCAN's shifts by at most 0.01 eV, or 2% of their mean size. Between gases, such shifts were within about 5% of those of PySCF with all electrons, though each metal had only two or three gases. No larger cell was tried, and no second code has repeated a film.", "lab_check": "Against hydroxyls' measured O 1s shifts in eight crystalline hydroxides and oxyhydroxides, r²SCAN's were 14% (0.16 eV) off on average, mostly too small, which passes our bar of 25%. LAK's and HSE06's were 12% off. In amorphous InGaZnO₄, ZnGa₂O₄ and ZnAl₂O₄, seven separations of O 1s from a metal's line, less the same in that metal's own oxide, were 92% (0.23 eV) off in r²SCAN, which misses that bar, though the sources themselves scatter by 0.1 to 0.3 eV. The shifts of metal–metal bonds in GaSe and InSe had the right sign and were 33% too small, but are too few for a test. No shift at a vacancy or a hydride was checked.", "series": "XPS shifts: added H atoms in amorphous In–Zn oxide (In:Zn = 2:1)", "cell": {"name": "cell 8, site 105", "atoms_with_no_defect": "In48 Zn24 O96", "side_Å": 13.08, "film's_density_g/cm³": 6.48}, "charge": "−1", "hydrogen_is": "H on metal", "atoms_within_4_Å_of_the_defect_or_described_below,_by_their_numbers_in_this_cell,_xyz_in_Å": "H 168: 0.00 0.00 0.00; In 42: 0.39 -0.02 -1.79; In 37: 0.10 1.97 0.66; In 18: -2.23 0.00 0.79; O 158: -1.68 -1.69 -0.46; O 137: 1.64 1.68 -0.74; O 95: -0.67 0.54 2.36; O 161: -1.77 1.87 -0.09; O 84: 1.37 -1.90 -1.14; Zn 67: 1.53 -2.44 0.71; O 166: 2.16 -1.02 1.84; Zn 66: 1.31 0.44 2.78; O 105: -1.57 0.46 -2.63; O 103: 1.71 2.35 2.06; O 125: 0.99 1.21 -3.35; In 45: -0.23 -3.07 -2.08; Zn 70: 3.00 2.23 0.58; O 143: 0.11 -1.51 -3.48; In 30: -1.87 -3.31 0.85; O 85: -3.86 0.12 -0.71; O 75: -2.69 -1.66 2.33; In 10: -3.00 1.80 -1.80; O 157: 0.15 -3.54 1.75", "about_this_form": ["This form came from a search for H on metal, which usually isn't the lowest at this charge: in r²SCAN a hydroxyl beside a metal–metal bond is often lower."], "atoms": [{"line": "O 1s of atom 161", "is": "the most changed O within 4 Å", "neighbours_(and_how_many_O_each_metal_has)": "In at 2.02 Å (5 O), In at 2.11 Å (6 O), In at 2.12 Å (6 O)", "from_the_defect_Å": 2.58, "in_the_perfect_film": "In at 2.02 Å (5 O), In at 2.12 Å (6 O), In at 2.24 Å (6 O), In at 2.25 Å (6 O)", "moved_from_there_Å": 0.96, "initial-state_shift_in_r²SCAN_eV": -1.06, "of_which_the_change_from_the_perfect_film_eV": -1.04, "shift_with_the_hole_eV": {"r²SCAN": -1.07, "LAK": -1.11, "HSE06": -1.11}}, {"line": "In 3d of atom 42", "is": "the nearest metal to an H on metal", "neighbours": "O at 2.07, 2.19, 2.22, 2.27 and 2.35 Å; H at 1.83 Å; nearest metal In at 3.12 Å", "from_the_defect_Å": 1.83, "in_the_perfect_film": "O at 2.08, 2.20, 2.21, 2.25, 2.26 and 2.32 Å; nearest metal In at 3.13 Å", "moved_from_there_Å": 0.21, "initial-state_shift_in_r²SCAN_eV": -0.2, "of_which_the_change_from_the_perfect_film_eV": -0.15, "shift_with_the_hole_eV": {"r²SCAN": -0.41, "LAK": -0.44, "HSE06": -0.48}}], "other_atoms_within_4_Å": {"columns": "the atom (and its neighbours), its distance from the defect in Å, its initial-state shift in r²SCAN, and the change in that from the perfect film, in eV", "rows": ["In 37 (5 O and 1 H, was 5 O) 2.08 -0.21 -0.17", "In 18 (6 O and 1 H, was 6 O) 2.37 -0.16 -0.09", "O 158 (In4) 2.42 -0.26 -0.19", "O 137 (In2Zn2) 2.46 -0.35 -0.26", "O 95 (In2Zn2) 2.52 -0.13 -0.19", "O 84 (In2Zn2) 2.61 0.00 -0.17", "Zn 67 (4 O) 2.97 0.19 0.01", "O 166 (InZn2) 3.02 -0.18 0.01", "Zn 66 (4 O) 3.10 0.15 -0.13", "O 105 (In4) 3.10 -0.80 0.08", "O 103 (In2Zn2) 3.56 0.07 -0.23", "O 125 (In3Zn) 3.69 -0.73 -0.12", "In 45 (6 O) 3.71 0.09 0.07", "Zn 70 (4 O) 3.79 -0.10 -0.07", "O 143 (In4) 3.79 -0.45 0.03", "In 30 (6 O) 3.90 0.15 -0.08", "O 85 (In4) 3.93 0.01 -0.25", "O 75 (In3Zn) 3.93 0.40 -0.18", "In 10 (6 O) 3.93 -1.06 -0.30", "O 157 (In3Zn) 3.95 0.60 -0.01"]}, "initial-state_shifts_in_r²SCAN_of_the_cell's_96_O": {"mean_change_from_the_perfect_film_of_the_13_within_4_Å_eV": -0.19, "greatest_eV": {"here": 0.85, "at_the_same_sites_in_the_perfect_film": 0.82}, "number_over_+0.8_eV": {"here": 1, "at_the_same_sites_in_the_perfect_film": 1}}, "rough_addition_to_the_shifts_beside_the_defect_if_it_were_alone,_with_no_background_or_free_carriers,_as_a_point_charge_in_the_film's_calculated_static_permittivity_eV": -0.18, "mean_seconds_for_one_hole_on_16_vCPUs,_with_the_last_two_starting_from_r²SCAN's_orbitals": {"the start in PBEsol": 200, "r²SCAN": 416, "LAK": 478, "HSE06": 1896}, "run_times": ["r²SCAN ground state, with core levels and field gradients, in VASP, 2 runs (168 to 169 atoms): 753 to 760 s each on 16 vCPUs (AMD EPYC, Intel Xeon).", "single points with a core hole in r²SCAN, then LAK, then HSE06, in VASP, 2 runs (169 atoms): 2,534 to 3,452 s each on 16 vCPUs (AMD EPYC, Intel Xeon).", "LAK ground state, with core levels and field gradients, in VASP (169 atoms): 697 s on 16 vCPUs (Intel Xeon).", "HSE06 ground state, with core levels and field gradients, in VASP (169 atoms): 2,624 s on 16 vCPUs (AMD EPYC)."]}